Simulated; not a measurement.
{"formula": "Mg4ReN5", "space_group": "I4", "property": "band gap", "method": {"name": "HSE06, without phonons or spin–orbit coupling, but for the values that name the coupling", "program": "dft", "known_error": "In our tests on 150 semiconductors to which it gave 1 to 4 eV, HSE06 missed the measured gap by 0.3 eV on average, and was up to about 1 eV too narrow in ionic ones."}, "notes": ["HSE06's band edges were sought on its k-mesh, at points where the ground state's bands lie at or near their edges, and where its own levels pointed to a narrower gap. So a place that symmetry doesn't fix is usually taken from those bands, and is only rough.", "The change that spin–orbit coupling makes to the gap is from HSE06 made self-consistent with it.", "Coordinates of k are in the reciprocal axes of the conventional cell."], "caution": "The crystal's structure or ground state is in some doubt; see the notes after the results.", "values": {"band_gap_eV": 2.19, "gap_type": "indirect", "valence_top_at": "near k = (0.56, 0.12, 0)", "conduction_bottom_at": "zone-boundary point k = (1, 0, 0)", "least_direct_gap_eV": 2.34, "least_direct_gap_at": "near k = (0.67, 0.07, 0)", "band_gap_with_spin_orbit_eV": 2.16, "least_direct_gap_with_spin_orbit_eV": 2.23}, "structure": {"cell": {"a": 6.733, "c": 4.515}, "sites": [["Mg", "8c", 0.0996, 0.3056, 0], ["Re", "2a", 0, 0, 0.4442], ["N", "2a", 0, 0, 0.0445], ["N", "8c", 0.0902, 0.2751, 0.5151]], "relaxed_in": "r²SCAN", "starting_structure": "a calculated one from the Alexandria database"}, "ground_state": {"method": "r²SCAN", "program": "dft", "energy_above_hull_meV_per_atom": 52, "band_gap_eV": 1.51, "band_gap_with_spin_orbit_eV": 1.48, "magnetic_order": "none"}, "notes_on_the_results": {"notes": ["The remaining notes are on the crystal's structure and ground state.", "The crystal lies 52 meV per atom above another structure of this formula, one from our own calculations in space group P-1."]}, "run_times": {"this_property": ["HSE06 single point with band energies, 2 runs (10 atoms): 12 s (45 k-points, bands at 4 k-points) and 22 s (5×5×5 k-mesh, bands at 9 k-points) on 16 vCPUs.", "HSE06+SOC single point with band energies (10 atoms, 45 k-points, bands at 4 k-points): 77 s on 16 vCPUs (Intel Xeon).", "Together these used 30 vCPU-minutes."]}}